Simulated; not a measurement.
{"what": "The passage of one Ta atom through monolayer GaS with no defect.", "series": ["Metals through monolayer GaS with no defect (the metal changes)", "Ta through openings in monolayer GaS (the opening changes)", "Ta through sheets with no defect (the sheet changes)"], "method": "Plane-wave PAW DFT in our DFT code, with a smooth cutoff about 360 eV, Gaussian smearing of 0.01 eV, a dipole correction and a search for lower electronic states at each minimum and top. Structures, and every value that names no other method, are from r²SCAN+rVV10 on Γ alone, at its own lattice constant. The values of HSE06+rVV10, rev-vdW-DF2, RPBE are single points at those structures, and not their own minima or saddles. HSE06's rVV10 has our DFT code's own fitted damping. RPBE has no dispersion. Each value under energies includes the change that r²SCAN+rVV10 gave on a Γ-centred 3×3 k-mesh. The periodic cell is neutral, with one guest, and the sheet free-standing, with no substrate, metal film or field. Energies are static, with no zero-point or thermal terms, and with collinear spin and no spin–orbit coupling.", "search": "The learned potential PET-MAD-S 1.6 proposed the structures: it dropped the atom on up to ten spots of each face (or of one, where they're alike) and put it at 16 random places in the sheet, all within 2.7 Å of the cell's middle, and relaxed 7 ways through, of which 1 had its minima relaxed in DFT. The minima and tops given here were then relaxed in r²SCAN+rVV10, with every atom free and the cell fixed, the tops by a climbing elastic band. The atom was also dropped on any of the usual sites that those lacked in r²SCAN+rVV10 itself. The path is the lowest over all those hops, which may be joined through copies by symmetry. Hops that looked far lower than the highest weren't climbed. No path was tried on which the atom stays behind in place of one of the sheet's, so a lower route may exist.", "lab_check": "The barriers are unchecked, as we found no measured one for a metal's passage through a known opening. Against related measurements, mostly on supported sheets or bulk crystals, r²SCAN+rVV10 missed two of our marks. Taking a top under the free atom's energy plus 0.3 eV as passable, it gave 4 of 5 reported outcomes (3 of them inferred with DFT's help), but not the only one that was blocked, Au at bilayer silica. For K on graphene it gave a binding 46% (0.46 eV) stronger, and a height just over 7% lower, than those on graphite, against marks of 25% and 7%. It met our marks on 6 bond lengths in graphene's holes (1.2% off on average; 4 are EXAFS fits of N-doped carbon powders) and on adatoms' sites and magnetism (5 of 6 right, but not Co's site).", "known_errors": "The search can miss a lower path or minimum. A second one, with other random starts and twice the effort, moved 5 of 58 random cases' barriers by over 0.1 eV: one down by 0.4 eV (53%), and four up by 8 to 14%. Another learned potential led DFT to a barrier over 0.1 eV lower in 2 of 27 (by 4 to 5%), and to such a deeper minimum in 1 of 28 (by 7% of its binding). Cells about twice as large moved 10 barriers by 0.05 eV on average (1.5% of their mean, but 45% of the smallest), and their binding energies by up to 7%, though the cases that depend most on the k-mesh weren't among them. In 4 cases VASP, on the same structures, differed by up to 0.02 eV in the barrier (at most 8%) and up to 0.13 eV in the binding energy (29% of that one).", "definitions": "A minimum counts if the guest has pulled none of the sheet's atoms from its place, or else only where no other was found. A landing is the lowest such one that an atom dropped from that side relaxed into, which can lie within the sheet, or at which the proposed paths stopped at over 2.8 Å from the middle on that side, if the way from there has the same top. A barrier is the path's top over that landing, so it leaves out the energy to get away again afterwards. The binding energy is the free atom's and the empty sheet's, less that of the deepest minimum that counts, which needn't lie on the path. A height is over the sheet's middle plane, as that lies about the atom. The solid metal is bcc Ta. An atom is out of its place if it has lost over half of its bonds or, except at a landing, if the guest has taken its site. Such exchanges weren't searched for, and can lie much deeper.", "empty_sheet": {"cell": "Ga32S32", "unstrained_lattice_constant_A": 3.577, "faces_are_alike": true, "widest_straight_channel_radius_to_the_nuclei_A": 2.06, "cell_moment_muB": {"r²SCAN+rVV10": 0.0, "HSE06+rVV10": 0.0, "rev-vdW-DF2": 0.0, "RPBE": 0.0}, "highest_filled_and_lowest_empty_level_from_the_upper_vacuum_eV": {"r²SCAN+rVV10": [-6.58, -3.68], "HSE06+rVV10": [-6.94, -3.62]}}, "free_atom_moment_muB": {"r²SCAN+rVV10": 3.0, "HSE06+rVV10": 3.0, "rev-vdW-DF2": 3.0, "RPBE": 3.0}, "outcome": "A trap lies on the path, out of which the atom has to climb about 1.7 eV in r²SCAN+rVV10, more than the barrier from above.", "energies": {"barrier_from_above_eV": {"r²SCAN+rVV10": 0.08, "HSE06+rVV10": 0.13, "rev-vdW-DF2": 0.29, "RPBE": 0.42}, "binding_energy_eV": {"r²SCAN+rVV10": 4.07, "HSE06+rVV10": 4.03, "rev-vdW-DF2": 4.19, "RPBE": 3.51}, "top_over_the_free_atom_eV": {"r²SCAN+rVV10": -2.67, "HSE06+rVV10": -2.62, "rev-vdW-DF2": -2.9, "RPBE": -1.95}, "top_over_the_deepest_minimum_eV": {"r²SCAN+rVV10": 1.41, "HSE06+rVV10": 1.41, "rev-vdW-DF2": 1.29, "RPBE": 1.56}, "deepest_minimum_over_the_solid_metal_eV": {"r²SCAN+rVV10": 4.23}, "top_over_the_solid_metal_eV": {"r²SCAN+rVV10": 5.64}}, "agreement": {"barrier_from_above": "The 4 functionals span 0.34 eV, and agree on the sign.", "binding_energy": "The 4 functionals span 0.68 eV (17% of r²SCAN+rVV10's value), and agree on the sign.", "top_over_the_free_atom": "The 4 functionals span 0.95 eV (36% of r²SCAN+rVV10's value), and agree on the sign."}, "landing_from_above": {"height_A": 3.28, "nearest_neighbours_A": {"S": [2.35, 2.39, 2.45, 2.51], "Ga": [2.45]}, "guest_hirshfeld_moment_muB": 0.64, "guest_bader_charge_e": 1.49, "sheet_bonds_opened": ["Ga–S from 2.33 to 3.27 Å", "Ga–S from 2.33 to 3.43 Å", "Ga–S from 2.33 to 3.62 Å"], "sheet_bonds_made": ["Ga–Ga from 3.58 to 2.52 Å"], "largest_move_of_a_sheet_atom_A": 1.33, "cell_moment_muB": {"r²SCAN+rVV10": 1.0, "HSE06+rVV10": 1.0, "rev-vdW-DF2": 1.0, "RPBE": 1.0}, "highest_filled_and_lowest_empty_level_from_the_upper_vacuum_eV": {"r²SCAN+rVV10": [-5.04, -4.09], "HSE06+rVV10": [-5.4, -3.81]}}, "deepest_minimum": {"height_A": 0.0, "nearest_neighbours_A": {"Ga": [2.56, 2.56, 2.57, 2.57, 2.57, 2.58], "S": [2.86, 2.86]}, "guest_hirshfeld_moment_muB": 0.56, "guest_bader_charge_e": 0.71, "sheet_bonds_opened": ["Ga–Ga from 2.44 to 3.01 Å", "Ga–Ga from 2.44 to 3.05 Å", "Ga–Ga from 2.44 to 3.28 Å"], "largest_move_of_a_sheet_atom_A": 0.56, "cell_moment_muB": {"r²SCAN+rVV10": 1.0, "HSE06+rVV10": 1.0, "rev-vdW-DF2": 1.0, "RPBE": 1.0}, "highest_filled_and_lowest_empty_level_from_the_upper_vacuum_eV": {"r²SCAN+rVV10": [-5.26, -4.49], "HSE06+rVV10": [-5.53, -4.41]}}, "top_of_the_path": {"height_A": 1.28, "nearest_neighbours_A": {"S": [2.35, 2.37], "Ga": [2.35, 2.6, 2.81, 2.87]}, "guest_hirshfeld_moment_muB": 0.57, "guest_bader_charge_e": 1.13, "sheet_bonds_opened": ["Ga–S from 2.33 to 3.12 Å", "Ga–Ga from 2.44 to 3.09 Å", "Ga–S from 2.33 to 3.40 Å"], "largest_move_of_a_sheet_atom_A": 1.19, "cell_moment_muB": {"r²SCAN+rVV10": 1.0, "HSE06+rVV10": 1.0, "rev-vdW-DF2": 1.0, "RPBE": 1.0}, "highest_filled_and_lowest_empty_level_from_the_upper_vacuum_eV": {"r²SCAN+rVV10": [-4.89, -4.35], "HSE06+rVV10": [-5.09, -4.19]}, "energy_of_bending_the_sheet_alone_eV": 5.37}, "lower_minimum_with_an_atom_of_the_sheet_out_of_its_place": {"under_the_deepest_that_counts_eV": 0.42, "height_A": 2.73, "from_the_axis_A": 0.97, "nearest_neighbours_A": {"S": [2.15, 2.58, 2.58], "Ga": [2.56, 2.56, 2.88]}, "sheet_bonds_opened": ["Ga–S from 2.33 to 4.01 Å", "Ga–S from 2.33 to 4.01 Å", "Ga–S from 2.33 to 3.33 Å"]}, "path": {"about": "From above to below, in r²SCAN+rVV10, without the finer mesh. Energies count from the landing from above, and the images' include the smearing's entropy.", "steps": [{"minimum_eV": 0.0, "height_A": 3.28, "nearest_neighbours_A": {"S": [2.35, 2.39, 2.45, 2.51], "Ga": [2.45]}}, {"hop": "a copy of another by symmetry", "top_eV": 0.01, "images_height_A": [3.28, 3.32, 2.78, 2.96, 2.7, 2.68, 2.68, 2.73], "images_eV": [0.0, 0.01, -0.47, -0.33, -0.58, -1.16, -1.15, -1.56], "images_cell_moment_muB": [1.0, 1.0, 1.0, 1.0, 1.0, 1.0, 1.0, 1.0], "its_dips_relaxed": [{"minimum_eV": -1.56, "height_A": 2.73, "nearest_neighbours_A": {"S": [2.15, 2.58, 2.58], "Ga": [2.56, 2.56, 2.88]}}]}, {"minimum_eV": -1.56, "height_A": 2.73, "nearest_neighbours_A": {"S": [2.15, 2.58, 2.58], "Ga": [2.56, 2.56, 2.88]}}, {"hop": "climbed", "top_eV": 0.13, "images_height_A": [2.73, 2.57, 2.2, 1.7, 1.47, 1.28, 0.96, 0.73], "images_eV": [-1.56, -1.07, -0.4, -0.46, 0.09, 0.13, -0.07, -0.56], "images_cell_moment_muB": [1.0, 1.0, 1.0, 1.0, 1.0, 1.0, 1.0, 1.0], "its_dips_relaxed": [{"minimum_eV": -0.48, "height_A": 1.73, "nearest_neighbours_A": {"S": [2.23, 2.53, 2.61], "Ga": [2.41, 2.55, 2.83, 2.96]}}]}, {"minimum_eV": -0.56, "height_A": 0.73, "nearest_neighbours_A": {"Ga": [2.46, 2.46, 2.52, 2.67, 2.67, 2.84], "S": [2.71, 2.71, 2.79]}}, {"hop": "climbed", "top_eV": -0.09, "images_height_A": [0.73, 0.35, 0.21, -0.3, -0.44, -0.73], "images_eV": [-0.56, -0.17, -0.39, -0.21, -0.09, -0.56], "images_cell_moment_muB": [1.0, 1.0, 1.0, 1.0, 1.0, 1.0], "its_dips_relaxed": [{"minimum_eV": -0.43, "height_A": 0.25, "nearest_neighbours_A": {"Ga": [2.45, 2.55, 2.58, 2.67, 2.7, 2.72], "S": [2.64, 2.69, 2.75]}}]}, {"minimum_eV": -0.56, "height_A": -0.73, "nearest_neighbours_A": {"Ga": [2.46, 2.46, 2.52, 2.67, 2.67, 2.84], "S": [2.71, 2.71, 2.79]}}, {"hop": "climbed", "top_eV": 0.13, "images_height_A": [-0.73, -0.92, -1.28, -1.51, -1.72, -2.11, -2.61, -2.73], "images_eV": [-0.56, -0.09, 0.13, -0.04, -0.48, -0.42, -1.18, -1.56], "images_cell_moment_muB": [1.0, 1.0, 1.0, 1.0, 1.0, 1.0, 1.0, 1.0], "its_dips_relaxed": [{"minimum_eV": -0.48, "height_A": -1.73, "nearest_neighbours_A": {"S": [2.23, 2.53, 2.61], "Ga": [2.41, 2.55, 2.84, 2.96]}}]}, {"minimum_eV": -1.56, "height_A": -2.73, "nearest_neighbours_A": {"S": [2.15, 2.58, 2.58], "Ga": [2.56, 2.56, 2.88]}}, {"hop": "climbed", "top_eV": 0.01, "images_height_A": [-2.73, -2.68, -2.68, -2.7, -2.96, -2.78, -3.32, -3.28], "images_eV": [-1.56, -1.15, -1.16, -0.58, -0.33, -0.47, 0.01, 0.0], "images_cell_moment_muB": [1.0, 1.0, 1.0, 1.0, 1.0, 1.0, 1.0, 1.0], "its_dips_relaxed": [{"minimum_eV": -1.56, "height_A": -2.73, "nearest_neighbours_A": {"S": [2.15, 2.58, 2.58], "Ga": [2.56, 2.56, 2.88]}}]}, {"minimum_eV": 0.0, "height_A": -3.28, "nearest_neighbours_A": {"S": [2.35, 2.39, 2.45, 2.51], "Ga": [2.45]}}], "higher_paths_tops_eV": [0.53]}, "structures": {"about": "Cartesian positions in Å, from r²SCAN+rVV10, of the guest and of 24 of the sheet's atoms about its way.", "cell": [[14.308, 0.0, 0.0], [-7.154, 12.391, 0.0], [0.0, 0.0, 19.0]], "empty": ["Ga 0.00 2.07 1.22", "Ga 0.00 2.07 -1.22", "S 1.79 1.03 2.29", "S 1.79 1.03 -2.29", "S 0.00 4.13 2.29", "S 0.00 4.13 -2.29", "Ga 1.79 -1.03 1.22", "Ga 1.79 -1.03 -1.22", "S 3.58 -2.07 2.29", "S 3.58 -2.07 -2.29", "Ga 3.58 2.07 1.22", "Ga 3.58 2.07 -1.22", "S -3.58 -2.07 2.29", "S -3.58 -2.07 -2.29", "Ga -3.58 2.07 1.22", "Ga -3.58 2.07 -1.22", "S -1.79 1.03 2.29", "S -1.79 1.03 -2.29", "Ga 0.00 -4.13 1.22", "Ga 0.00 -4.13 -1.22", "Ga -1.79 -1.03 1.22", "Ga -1.79 -1.03 -1.22", "S 0.00 -2.07 2.29", "S 0.00 -2.06 -2.29"], "landing_from_above": ["Ta 1.29 -0.84 3.15", "Ga -0.84 2.08 1.31", "Ga -0.03 2.01 -1.06", "S 2.10 1.28 2.50", "S 1.76 1.20 -2.46", "S -0.13 4.13 2.29", "S -0.05 4.09 -2.18", "Ga 1.72 -0.60 0.75", "Ga 1.85 -0.91 -1.62", "S 3.37 -1.93 2.27", "S 3.63 -2.06 -2.45", "Ga 3.75 2.07 1.15", "Ga 3.58 2.09 -1.30", "S -3.71 -2.14 2.36", "S -3.52 -2.06 -2.13", "Ga -3.34 2.21 1.08", "Ga -3.68 2.14 -1.31", "S -0.83 0.39 2.95", "S -1.81 0.98 -2.20", "Ga -0.02 -4.31 1.25", "Ga 0.00 -4.12 -1.19", "Ga -1.75 -1.21 1.53", "Ga -1.78 -0.99 -0.99", "S -0.27 -2.58 2.70", "S -0.06 -2.04 -2.23"], "deepest_minimum": ["Ta -0.11 -2.02 0.00", "Ga -0.02 2.01 1.23", "Ga -0.02 2.01 -1.23", "S 1.81 1.07 2.34", "S 1.81 1.07 -2.34", "S 0.01 4.12 2.26", "S 0.01 4.12 -2.26", "Ga 1.75 -1.09 1.51", "Ga 1.75 -1.09 -1.51", "S 3.64 -2.09 2.38", "S 3.64 -2.08 -2.38", "Ga 3.58 2.06 1.22", "Ga 3.58 2.06 -1.22", "S -3.67 -2.09 2.44", "S -3.67 -2.09 -2.44", "Ga -3.56 2.06 1.22", "Ga -3.56 2.06 -1.22", "S -1.81 1.13 2.45", "S -1.81 1.13 -2.45", "Ga 0.04 -4.08 1.53", "Ga 0.04 -4.08 -1.53", "Ga -1.81 -1.01 1.64", "Ga -1.81 -1.01 -1.64", "S -0.01 -2.06 2.86", "S -0.01 -2.06 -2.86"], "top_of_the_path": ["Ta 0.74 -0.39 1.30", "Ga -0.07 2.29 1.08", "Ga 0.00 2.11 -1.35", "S 1.71 1.42 2.47", "S 1.78 1.11 -2.41", "S -0.02 4.21 2.27", "S -0.03 4.21 -2.41", "Ga 2.86 -1.35 1.62", "Ga 1.53 -0.90 -1.13", "S 4.21 -2.47 2.91", "S 3.44 -2.00 -2.12", "Ga 3.56 2.08 1.23", "Ga 3.51 2.06 -1.22", "S -3.65 -2.09 2.27", "S -3.67 -2.10 -2.44", "Ga -3.59 2.07 1.16", "Ga -3.60 2.08 -1.28", "S -1.73 0.98 2.18", "S -1.81 1.04 -2.33", "Ga 0.00 -4.12 1.19", "Ga -0.04 -4.08 -1.26", "Ga -2.03 -1.11 1.05", "Ga -1.85 -1.07 -1.38", "S -0.35 -2.16 2.39", "S -0.09 -2.11 -2.45"]}, "run_times": ["relaxation with r²SCAN+rVV10 in our DFT code (4 atoms): 8 s on 8 vCPUs (AMD EPYC).", "starting structures, relaxed by the learned potential PET-MAD-S 1.6 (64 atoms): 28 s on 4 vCPUs (AMD EPYC).", "r²SCAN+rVV10 relaxations in our DFT code, with searches for lower electronic states, 17 runs (64 to 65 atoms): 24 to 955 s each on 16 vCPUs (AMD EPYC, AMD EPYC 9755, Intel Xeon).", "a search for resting places and paths, by the learned potential PET-MAD-S 1.6 (65 atoms): 855 s on 8 vCPUs (AMD EPYC).", "r²SCAN+rVV10 climbing elastic band in our DFT code, with a search for lower electronic states at its top, 5 runs (65 atoms): 1,262 to 3,806 s each on 16 vCPUs (AMD EPYC 9755, Intel Xeon, Intel Xeon Platinum 8375C).", "single points in our DFT code, with searches for lower electronic states, by r²SCAN+rVV10, rev-vdW-DF2, RPBE, 5 runs (1 to 65 atoms): 34 to 719 s each on 16 vCPUs (AMD EPYC, Intel Xeon).", "HSE06+rVV10 single point in our DFT code, started from r²SCAN+rVV10's, with searches for lower electronic states, 3 runs (65 atoms): 504 to 1,105 s each on 16 vCPUs (AMD EPYC, Intel Xeon).", "single points in our DFT code, with searches for lower electronic states, by r²SCAN+rVV10 (64 atoms): 92 s on 16 vCPUs (AMD EPYC).", "HSE06+rVV10 single point in our DFT code, started from r²SCAN+rVV10's, with searches for lower electronic states, 2 runs (1 to 64 atoms): 14 to 24 s each on one H200.", "r²SCAN+rVV10 relaxation of the solid metal in our DFT code (1 atoms): 15 s on 8 vCPUs (AMD EPYC)."]}